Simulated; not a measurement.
{"formula": "Y6PdTe5", "space_group": "C2/m", "property": "relaxed structure and formation energy", "method": {"name": "r²SCAN+rVV10", "program": "dft"}, "notes": ["A learned potential took the relaxation's first steps, and DFT finished it. No distortion of lower symmetry was looked for, except any that an order of spins or orbitals brings, so the crystal may be unstable against one.", "The values with spin–orbit coupling rest on a further run, with no atom moved. All the others leave it out.", "The hull is built from a list of measured and predicted phases of these elements, in the same method. Most of those were relaxed by a learned potential and then loosely by DFT, which in a few left the potential's cell as it was.", "In our tests the cohesive energies of 22 transition metals missed by 0.4 eV per atom on average, and a compound carries its elements' errors in proportion.", "The states at the Fermi level are averaged over about 0.1 eV.", "A label such as Y1 counts that element's sites, in the structure's order.", "Our list of phases has no other structure of this formula, so none was compared."], "values": {"formation_energy_eV_per_atom": -1.474, "energy_above_hull_meV_per_atom": 0, "cohesive_energy_eV_per_atom": 5.06, "band_gap_eV": 0.0, "states_at_fermi_level_per_eV_per_atom": 0.32, "unenhanced_sommerfeld_coefficient_mJ_per_K2_per_mol_of_atoms": 0.76, "density_g_per_cm3": 6.16, "volume_Å3_per_atom": 28.69, "magnetic_order": "none", "formation_energy_with_spin_orbit_eV_per_atom": -1.467, "band_gap_with_spin_orbit_eV": 0.0, "states_at_fermi_level_with_spin_orbit_per_eV_per_atom": 0.32, "dimensions_of_bonding": 3, "is_polar": false, "nearest_neighbours_Å": {"Y–Pd": 2.78, "Y–Te": 3.08}, "neighbours": {"Pd": "6 Y (4 at 2.78 and 2 at 2.84 Å) [octahedron]", "Y1": "1 Pd at 2.84 Å and 5 Te (2 at 3.09, 2 at 3.15 and 1 at 3.29 Å)", "Y2": "1 Pd at 2.78 Å and 5 Te (2 at 3.08, 2 at 3.09 and 1 at 3.22 Å)", "Te1": "6 Y (4 at 3.08 and 2 at 3.29 Å)", "Te2": "6 Y at 3.09 Å", "Te3": "6 Y (2 at 3.08, 2 at 3.15 and 2 at 3.22 Å)"}, "shortest_distances_of_other_pairs_Å": {"Y–Y": 3.91}, "lowest_mixture_of_other_formulas": [{"formula": "YTe", "space_group": "P6_3/mmc", "share_of_atoms": 0.833, "formation_energy_eV_per_atom": -1.578, "structure_is_by_analogy": true}, {"formula": "YPd", "space_group": "Cmcm", "share_of_atoms": 0.167, "formation_energy_eV_per_atom": -0.905, "structure_is_from": "the Materials Project"}], "energy_above_that_mixture_meV_per_atom": -8}, "structure": {"cell": {"a": 7.517, "b": 12.996, "c": 7.482, "beta": 109.63}, "sites": [["Pd", "2a", 0, 0, 0], ["Y", "4i", 0.224, 0, 0.7608], ["Y", "8j", 0.2256, 0.1518, 0.2271], ["Te", "2d", 0, 0.5, 0.5], ["Te", "4g", 0, 0.3359, 0], ["Te", "4h", 0, 0.1801, 0.5]], "relaxed_in": "r²SCAN+rVV10", "before_relaxation": {"source": "a guess, made by putting other elements into a known structure and scaling its cell", "space_group": "C2/m", "cell": {"a": 7.588, "b": 13.052, "c": 7.5, "beta": 109.74}, "sites": [["Pd", "2a", 0, 0, 0], ["Y", "4i", 0.2277, 0, 0.7579], ["Y", "8j", 0.2293, 0.1537, 0.2309], ["Te", "2d", 0, 0.5, 0.5], ["Te", "4g", 0, 0.3357, 0], ["Te", "4h", 0, 0.1809, 0.5]]}}, "notes_on_the_results": {"notes": ["Through its 5 Te, each Y shares edges with 8 Y, and corners with 9 Y (Y–Te–Y 78 to 180°). That count leaves out Pd.", "The formation energy is relative to hcp Y (ferromagnetic in r²SCAN+rVV10, unlike the real metal; the moments lower that metal by about 40 meV per Y atom), fcc Pd (ferromagnetic in r²SCAN+rVV10, unlike the real metal; the moments lower that metal by about 10 meV per Pd atom) and trigonal Te.", "The YTe in the mixture lies 35 meV per atom below a measured form, which is in space group Fm-3m (COD 9008769).", "No lower state came from starting with parallel spins."], "on_the_method": {"known_error": "On compounds with a large volume per atom in our tests, it missed measured formation enthalpies by 0.06 eV per atom and volumes by 1.7% on average. Its competing phases and elements may have used any of our builds. Put on one zero, their energies agreed within 0.13 meV per atom in nine of ten, but about one magnetic run in fifty ended in another state."}}, "run_times": {"relaxation_and_ground_state": ["The learned potential PET-MAD, first guess at the structure, which DFT may not use (12 atoms): 11 s on 4 vCPUs (AMD EPYC).", "r²SCAN+rVV10 single point (12 atoms, 3×3×3 k-mesh, spin-polarised): 32 s on 4 vCPUs (Intel Xeon).", "r²SCAN+rVV10 single point, 4 runs (12 atoms): from 6 s (96 k-points, light settings) to 15 s (288 k-points) on 16 vCPUs, summing to 43 s.", "r²SCAN+rVV10 relaxation (12 atoms, 5×5×5 k-mesh, 5 steps): 17 s on 16 vCPUs (AMD EPYC).", "r²SCAN+rVV10 single point with band energies (12 atoms, 135 k-points, bands at 211 k-points): 24 s on 16 vCPUs (AMD EPYC).", "r²SCAN+rVV10 single point with density of states (12 atoms, 4×4×4 k-mesh, 8×8×8 k-mesh for the density of states): 16 s on 16 vCPUs (AMD EPYC).", "r²SCAN+rVV10+SOC single point with density of states (12 atoms, 4×4×4 k-mesh, 8×8×8 k-mesh for the density of states): 60 s on 16 vCPUs (Intel Xeon).", "Together these used 46 vCPU-minutes."]}}